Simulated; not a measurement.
{"formula": "Zr4MnNiP2", "space_group": "Pm", "property": "orbital make-up of the electronic states", "method": {"name": "r²SCAN, with Löwdin's projections of the states", "program": "our DFT code", "known_error": "In our tests on 61 crystals, our DFT code and VASP agreed within 0.05 eV on a centre and 1 point on a share nine times in ten, but another choice of orbitals often changes a share by 10 to 60% of itself, and typically moves a centre by 0.1 eV, or by 0.3 for an early metal's d and 0.7 for a metal's p."}, "notes": ["Our DFT code projects the states on free atoms' orbitals, made orthogonal by Löwdin's method, and our own script averages over energy, so counts and shares are approximate.", "A shell's centre is the mean energy of the middle 80% of its filled states, over all its element's atoms, and its marks are the means around their 10% and 90% points. Its count includes its share of the bonds, so a formally empty shell has one too.", "Energies are from the Fermi level, and states are counted down to −12 eV, or −17 for Zr 4d and P 3p. A shell may have gaps between its marks, so its centre is a mean and needn't be a level. Weight in a distant band can pull a mark far out, and the centre too.", "Densities of states are of both spins, and are converged to about 5%, except beside narrow peaks and in dips. Those at the Fermi level are averaged over about 0.1 eV, so beside a steep edge they take in its tail.", "The rest of the states lies in shells that aren't named, such as most elements' outer s, or in no orbital, as between the atoms. Most metals' empty p shells aren't projected on, so their neighbours' counts and shares take in part of that weight.", "The remaining notes are on the crystal's structure and ground state.", "r²SCAN can give a metal moments that are too large, or that the real one lacks, and can choose the wrong order."], "structure": {"cell": {"a": 5.306, "b": 3.66, "c": 7.542, "beta": 110.23}, "sites": [["Zr", "1a", 0, 0, 0], ["Zr", "1a", 0.4973, 0, 0.4887], ["Zr", "1b", 0.065, 0.5, 0.6366], ["Zr", "1b", 0.569, 0.5, 0.1438], ["Mn", "1a", 0.4213, 0, 0.8571], ["Ni", "1b", 0.136, 0.5, 0.28], ["P", "1a", 0.9302, 0, 0.354], ["P", "1b", 0.6453, 0.5, 0.7754]], "relaxed_in": "r²SCAN", "starting_structure": "a calculated one from the Open Quantum Materials Database"}, "values": {"filled_shells": {"Zr 4d": {"electrons_per_atom": 3.2, "centre_eV": -1.98, "lower_mark_eV": -5.6, "upper_mark_eV": -0.3}, "Mn 3d": {"electrons_per_atom": 5.7, "centre_eV": -2.49, "lower_mark_eV": -4.3, "upper_mark_eV": -0.7}, "Ni 3d": {"electrons_per_atom": 8.8, "centre_eV": -2.25, "lower_mark_eV": -3.6, "upper_mark_eV": -1.1}, "P 3p": {"electrons_per_atom": 3.8, "centre_eV": -4.25, "lower_mark_eV": -5.8, "upper_mark_eV": -1.5}}, "states_at_the_fermi_level_per_eV_per_atom": 0.48, "mean_states_per_eV_per_atom_in_ranges_from_the_fermi_level": {"−1.5 to 0 eV": 0.9, "−0.3 to 0 eV": 0.74, "0 to 0.3 eV": 0.47, "0 to 1.5 eV": 0.6}, "shares_at_the_fermi_level_percent": {"Zr 4d": 65, "Mn 3d": 12, "Ni 3d": 8, "P 3p": 4, "the rest": 12}, "states_at_the_fermi_level_per_eV_per_atom_of_its_element": {"Zr 4d": 0.62, "Mn 3d": 0.44, "Ni 3d": 0.3, "P 3p": 0.081}}, "ground_state": {"method": "r²SCAN", "program": "our DFT code", "energy_above_hull_meV_per_atom": 60, "magnetic_order": "antiferromagnetic"}, "notes_on_the_results": {"notes": ["Within 1.5 eV of the Fermi level the density of states, per eV and atom and averaged over about 0.1 eV, is highest (1.07) at −1.20 eV. Within 1.5 eV of the Fermi level it is lowest (0.47) at +0.15 eV."]}, "run_times": {"this_property": ["Our DFT code, r²SCAN single point with density of states (16 atoms, 210 k-points, 1,170-point k-mesh for the density of states, spin-polarised): 8.2 min on 16 vCPUs (Intel Xeon)."]}}